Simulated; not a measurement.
{"formula": "CsYbGeTe3", "space_group": "Cmcm", "property": "orbital make-up of the electronic states", "method": {"name": "r²SCAN+rVV10, with Löwdin's projections of the states", "program": "our DFT code", "known_error": "In our tests on 61 crystals, our DFT code and VASP agreed within 0.05 eV on a centre and 1 point on a share nine times in ten, but another choice of orbitals often changes a share by 10 to 60% of itself, and typically moves a centre by 0.1 eV, or by 0.3 for an early metal's d and 0.7 for a metal's p."}, "notes": ["Our DFT code projects the states on free atoms' orbitals, made orthogonal by Löwdin's method, and our own script averages over energy, so counts and shares are approximate.", "A shell's centre is the mean energy of the middle 80% of its filled states, over all its element's atoms, and its marks are the means around their 10% and 90% points. Its count includes its share of the bonds, so a formally empty shell has one too.", "Densities of states are of both spins, and are converged to about 5%, except beside narrow peaks and in dips. Those at the Fermi level are averaged over about 0.1 eV, so beside a steep edge they take in its tail.", "The empty d shell of Cs isn't projected on, though those of Ca, Sr and Ba are. So the other atoms' figures take in part of that weight, and can read up to about a fifth higher than they would beside one of those three.", "The rest of the states lies in shells that aren't named, such as most elements' outer s, or in no orbital, as between the atoms. Most metals' empty p shells aren't projected on, so their neighbours' counts and shares take in part of that weight.", "The d shell of Yb is wide enough to take in part of the neighbours' states, so its weight in the filled states and at the Fermi level can be too high.", "These states are calculated without spin–orbit coupling, which would split Cs 5p, Te 5p and Yb 4f.", "The remaining notes are on the crystal's structure and ground state.", "r²SCAN binds trivalent Yb too weakly, by about 0.6 eV for each Yb atom beyond its usual error, and divalent YbCl₂ by 0.4, in our tests against measurement. It also puts Yb's filled 4f levels too high, which narrows the gap of a compound of divalent Yb or closes it.", "r²SCAN+rVV10 can give a metal moments that are too large, or that the real one lacks, and can choose the wrong order."], "caution": "The crystal's structure or ground state is in some doubt; see the notes after the results.", "structure": {"cell": {"a": 4.949, "b": 15.72, "c": 11.616}, "sites": [["Cs", "4c", 0, 0.2526, 0.25], ["Yb", "4a", 0, 0, 0], ["Ge", "4c", 0, 0.5203, 0.25], ["Te", "4c", 0, 0.9398, 0.25], ["Te", "8f", 0, 0.378, 0.5645]], "relaxed_in": "r²SCAN+rVV10", "starting_structure": "a calculated one from the Open Quantum Materials Database"}, "values": {"filled_shells": {"Cs 5p": {"electrons_per_atom": 6.0, "centre_eV": -9.29, "lower_mark_eV": -9.4, "upper_mark_eV": -9.2}, "Yb 5d": {"electrons_per_atom": 1.6, "centre_eV": null, "lower_mark_eV": null, "upper_mark_eV": -1.9}, "Yb 4f": {"electrons_per_atom": 13.7, "centre_eV": -0.54, "lower_mark_eV": -0.8, "upper_mark_eV": -0.3}, "Ge 4s": {"electrons_per_atom": 1.7, "centre_eV": -8.27, "lower_mark_eV": -12.6, "upper_mark_eV": -1.2}, "Ge 4p": {"electrons_per_atom": 2.3, "centre_eV": null, "lower_mark_eV": null, "upper_mark_eV": -1.9}, "Te 5s": {"electrons_per_atom": 1.7, "centre_eV": -11.33, "lower_mark_eV": -12.6, "upper_mark_eV": -7.8}, "Te 5p": {"electrons_per_atom": 4.5, "centre_eV": -2.75, "lower_mark_eV": -4.9, "upper_mark_eV": -1.4}}, "states_at_the_fermi_level_per_eV_per_atom": null, "mean_states_per_eV_per_atom_in_ranges_from_the_fermi_level": {"−1.5 to 0 eV": 1.71, "−0.3 to 0 eV": null, "0 to 0.3 eV": 0.36, "0 to 1.5 eV": null}, "shares_at_the_fermi_level_percent": {"Yb 4f": 81, "Te 5p": 11, "Ge 4s": 5, "Yb 5d": 2, "Ge 4p": 1, "the rest": 1}, "states_at_the_fermi_level_per_eV_per_atom_of_its_element": null}, "ground_state": {"method": "r²SCAN+rVV10", "program": "our DFT code", "energy_above_hull_meV_per_atom": 42, "magnetic_order": "ferromagnetic", "kind_of_order_is_decided_in_this_method": false}, "notes_on_the_results": {"notes": ["Part of Yb 5d lies far down, among the s bands, which pull its lower mark down to −11.8 eV, and can pull its centre too, which comes out at −5.10 eV, so neither is given as a value.", "Part of Ge 4p lies far down, among the s bands, which pull its lower mark down to −11.3 eV, and can pull its centre too, which comes out at −4.61 eV, so neither is given as a value.", "Energies are from the Fermi level, and states are counted down to −12 eV, or −17 for Cs 5p, Yb 5d, Ge 4s, Ge 4p, Te 5s and Te 5p. A shell may have gaps between its marks, so its centre is a mean and needn't be a level. Weight in a distant band can pull a mark far out, and the centre too.", "No value is given for the mean density of states from 0 to 1.5 eV, since the k-mesh may be too coarse for it.", "No value is given for the states at the Fermi level, since the states vary too steeply with energy there for an average to describe them.", "No mean is given from −0.3 to 0 eV, since so many states lie near the range's far end that the table's steps of 0.05 eV, with a slight error in the Fermi level, could change it by over a tenth.", "Within 1.5 eV of the Fermi level the density of states, per eV and atom and averaged over about 0.1 eV, is highest (6.94) at −0.60 eV. It stays above half of that from −0.72 to −0.48 eV. Unaveraged, it is under 0.002, as in a gap or a very light band, from about +0.88 to +1.23 eV.", "The remaining notes are on the crystal's structure and ground state.", "The magnetic order is undecided, since the lowest states are too close to rank with confidence."]}, "run_times": {"this_property": ["Our DFT code, r²SCAN+rVV10 single point with density of states, 2 runs (12 atoms, 1,176-point k-mesh for the density of states, spin-polarised): 8.2 min (192 k-points) and 14 min (720 k-points) on 16 vCPUs (Intel Xeon)."]}}